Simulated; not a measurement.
{"formula": "La4Si2Sb", "space_group": "I-42d", "property": "electric field gradients and quadrupole couplings", "method": {"name": "r²SCAN", "program": "dft", "known_error": "In our tests on 74 crystals, 83 quadrupole couplings of various elements lay typically 10% from the measured ones, and within 25% four times in five, though small ones can be far off."}, "notes": ["The gradients are for atoms at rest. Vzz is the tensor's principal value of largest size. A coupling is the size of eQVzz/h, for the isotope's tabulated quadrupole moment Q (Stone, IAEA, INDC(NDS)-0833, 2021).", "Spin–orbit coupling is left out, which can move the gradients at and beside Sb. In our tests it moved some heavy elements' by next to nothing, and Bi's in Bi₂Se₃ by over half."], "caution": "Some of these results are doubtful; see the notes after them.", "structure": {"cell": {"a": 9.499, "c": 9.429}, "sites": [["La", "16e", 0.0683, 0.175, 0.316], ["Si", "8d", 0.3728, 0.25, 0.125], ["Sb", "4a", 0, 0, 0]], "relaxed_in": "r²SCAN", "starting_structure": "a guess, made by putting other elements into another crystal's structure, and relaxing or resizing it with learned potentials"}, "values": {"sites": {"La": {"Vzz_1e21_V_per_m2": -6.74, "asymmetry": 0.89, "isotope": "139La", "quadrupole_coupling_size_MHz": 33.6, "highest_NQR_line_MHz": 6.59}, "Si": {"Vzz_1e21_V_per_m2": 1.67, "asymmetry": 0.78}, "Sb": {"Vzz_1e21_V_per_m2": 7.18, "asymmetry": 0.0, "Vzz_axis": "along c", "isotope": "121Sb", "quadrupole_coupling_size_MHz": 94.3, "highest_NQR_line_MHz": 28.3}}}, "ground_state": {"method": "r²SCAN", "program": "dft", "energy_above_hull_meV_per_atom": 9, "magnetic_order": "none"}, "notes_on_the_results": {"notes": ["By Löwdin's projections, Sb's p orbital along the axis of Vzz holds 1.26 electrons, and the two across it 1.28 each on average. These counts move charge from anions to cations, so they compare only between sites with like neighbours, and to about 0.03 electron. In our tests an imbalance of under 0.2 electron followed the gradient poorly.", "At La and Si, a coarser mesh of k-points may change the gradient by up to a quarter, or by 0.04 × 10²¹ V/m² where it is small.", "Where the asymmetry is near 1, Vzz's sign and axis say little."]}, "run_times": {"this_property": ["r²SCAN single point with electric field gradients (14 atoms, 8×8×8 k-mesh): 26 s on 16 vCPUs (AMD EPYC).", "r²SCAN single point with electric field gradients (14 atoms, 6×6×6 k-mesh): 47 s on 4 vCPUs (AMD EPYC).", "r²SCAN single point (14 atoms, 6×6×6 k-mesh): 69 s on 4 vCPUs (AMD EPYC).", "Together these used 15 vCPU-minutes."]}}